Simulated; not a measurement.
{"formula": "ZnTe", "space_group": "P6_3mc", "property": "point defect", "of": {"defect": "interstitial Zn"}, "method": {"name": "HSE06 supercell at one k-point, with the atoms held where r²SCAN+rVV10 left them after a search in PBEsol, and corrected for its size", "program": "VASP 6.6.1, with our DFT code for the band gap and the permittivities, and pydefect 0.10.1 for the correction"}, "notes": ["Charges from +2 to 0 were calculated, in a supercell of 112 atoms whose images lie 11.4 Å apart. There, at one mean-value k-point, away from Γ, VASP relaxed nine defect structures with PBEsol, and then, with r²SCAN+rVV10, the best at each charge that the defect held. A relaxation stops, often at its first step in the second functional, once it is predicted to gain under 4 meV more in the first or 8 meV in the second, and that gain is counted. One that runs out of steps may have up to 50 meV left. The size correction (after Kumagai and Oba) uses a static permittivity of 10.2 to 10.3 by axis.", "Each charge's spin was chosen at a k-point that splits degenerate levels, and in PBEsol unless another came close there, so a higher one may be the true one. Only its likeliest places were calculated, so a lower one may have been missed. Only the nearest neighbours are listed, so longer bonds may be left out.", "The remaining notes are on the crystal's structure and ground state.", "A crystal with this formula and space group has been made, but this one began from another, predicted structure, and needn't have the same arrangement of atoms.", "The gap in r²SCAN+rVV10 is typically 20 to 30% too narrow, by our tests.", "With spin–orbit coupling a gap in r²SCAN+rVV10 is usually too narrow, so it needn't be nearer the real one than the gap without."], "caution": "Some of these results are doubtful; see the notes after them.", "values": {"host_band_gap_eV": 2.33, "stable_charges": [2, 1, 0], "further_charges_may_be_stable": true, "transition_levels": [{"charges": "+2/+1", "above_valence_band_eV": 0.97, "below_conduction_band_eV": 1.36}, {"charges": "+1/0", "above_valence_band_eV": 1.12, "below_conduction_band_eV": 1.21}]}, "structure": {"cell": {"a": 4.297, "c": 28.127}, "sites": [["Zn", "2a", 0, 0, 0], ["Zn", "2b", "1/3", "2/3", 0.1248], ["Zn", "2b", "1/3", "2/3", 0.3752], ["Zn", "2b", "1/3", "2/3", 0.7499], ["Te", "2a", 0, 0, 0.0936], ["Te", "2b", "1/3", "2/3", 0.2184], ["Te", "2b", "1/3", "2/3", 0.4687], ["Te", "2b", "1/3", "2/3", 0.8438]], "relaxed_in": "r²SCAN+rVV10", "starting_structure": "a guess, made by putting other elements into another crystal's structure, and relaxing or resizing it with learned potentials"}, "ground_state": {"method": "r²SCAN+rVV10", "program": "our DFT code", "energy_above_hull_meV_per_atom": 0, "magnetic_order": "none"}, "notes_on_the_results": {"notes": ["VASP then ran HSE06 on three of the defect's structures and on the perfect cell, with the atoms held. Those are the states that were stable in r²SCAN or might become so, and the hybrid hasn't tested any other charge. The valence-band top is the perfect cell's highest level, moved by r²SCAN's step from its k-point to the true top, and the gap of 2.3 eV is HSE06's by our DFT code. These values leave out spin–orbit coupling, which narrows the ground state's gap by 0.27 eV.", "As the Fermi level rises through the gap, the defect's charge goes from +2 to +1, then 0. (+2/+1) lies 0.97 eV above the valence-band top and 1.36 eV below the conduction-band bottom. (+1/0) lies 1.12 eV above the valence-band top and 1.21 eV below the conduction-band bottom. No negative state was found to be stable in the gap.", "Counting from the valence-band top, the study from r²SCAN+rVV10's energies, in the same gap, has (+2/+1) at 0.84 eV; (+1/0) at 1.02 eV.", "At a charge of +2, it has 4 Te at 2.65 to 2.69 Å and 6 Zn at 3.10 to 3.19 Å. At a charge of +1, with one unpaired electron and 46% of the atoms' spin on one Zn, it has 3 Zn at 2.79 Å and 6 Te at 2.92 to 3.23 Å. At a charge of 0, it has 3 Zn at 2.73 Å and 6 Te at 2.97 to 3.29 Å.", "No run was made at a negative charge, since the search stops where PBEsol shows no level of the defect's own for more electrons, so such a state isn't ruled out.", "The charge +1 is stable by only 0.08 eV, which is within this method's error, so it may not be stable at all.", "Another form of this crystal is 1 meV per atom lower, so this one may be unstable to a distortion that this supercell can't hold."], "on_the_method": {"known_error": "This sort of defect wasn't checked systematically, but donors' levels deeper than 0.1 eV were 0.3 eV from measured ones on average, and anion vacancies' 0.5 eV."}}, "run_times": {"this_property": ["Our DFT code, r²SCAN single point, 2 runs (16 atoms): 14 s (27 k-points) and 42 s (162 k-points) on 4 vCPUs (AMD EPYC).", "Our DFT code, r²SCAN single point with band energies (16 atoms, 27 k-points, bands at 32 k-points): 18 s on 16 vCPUs (AMD EPYC).", "Our DFT code, r²SCAN single point with band energies (16 atoms, 27 k-points, bands at 3 k-points): 12 s on 4 vCPUs (AMD EPYC).", "Our DFT code, HSE06 single point with band energies (16 atoms, 27 k-points, bands at 1 k-point): 2.3 min on 16 vCPUs (Intel Xeon).", "Our DFT code, r²SCAN single point with band energies (16 atoms, 49 k-points, bands at 4 k-points): 15 s on 4 vCPUs (Intel Xeon).", "Our DFT code, r²SCAN DFPT Γ-point phonons, permittivity and Born charges with their ground state (16 atoms, 49 k-points, 200-point k-mesh for the density and further k-points of its own for the field's response): 2.6 min on 16 vCPUs (Intel Xeon).", "pydefect, finite-size charge corrections, 10 runs: 2 to 3 s each on 4 vCPUs (AMD EPYC), summing to 29 s.", "Its runs, timed or not, include those on the perfect crystal, and the semilocal search for the defect's structures."]}}